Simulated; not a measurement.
{"formula": "Mg3Ag3Au2", "space_group": "Pmmm", "property": "electric field gradients and quadrupole couplings", "method": {"name": "r²SCAN", "program": "dft", "known_error": "These runs use's own PAW data, which differ from the ground state's."}, "notes": ["The gradients are for atoms at rest. Vzz is the tensor's principal value of largest size. A coupling is the size of eQVzz/h, for the isotope's tabulated quadrupole moment Q (Stone, IAEA, INDC(NDS)-0833, 2021). A site's number counts its element's sites in the structure's order.", "Spin–orbit coupling is left out, which can move the gradients at and beside Au. In our tests it moved some heavy elements' by next to nothing, and Bi's in Bi₂Se₃ by over half."], "caution": "Some of these results are doubtful; see the notes after them.", "values": {"sites": {"Mg1": {"Vzz_1e21_V_per_m2": -0.33, "asymmetry": 0.83, "isotope": "25Mg", "quadrupole_coupling_size_MHz": 1.59, "highest_NQR_line_MHz": 0.433}, "Mg2": {"Vzz_1e21_V_per_m2": 0.3, "asymmetry": 0.35, "isotope": "25Mg", "quadrupole_coupling_size_MHz": 1.43, "highest_NQR_line_MHz": 0.42}, "Mg3": {"Vzz_1e21_V_per_m2": -0.43, "asymmetry": 0.33, "isotope": "25Mg", "quadrupole_coupling_size_MHz": 2.06, "highest_NQR_line_MHz": 0.606}, "Ag1": {"Vzz_1e21_V_per_m2": 1.61, "asymmetry": 0.04}, "Ag2": {"Vzz_1e21_V_per_m2": -1.82, "asymmetry": 0.56}, "Au": {"Vzz_1e21_V_per_m2": -5.83, "asymmetry": 0.43, "Vzz_axis": "along b", "isotope": "197Au", "quadrupole_coupling_size_MHz": 77.1, "highest_NQR_line_MHz": 39.7}}}, "structure": {"cell": {"a": 4.488, "b": 4.537, "c": 6.897}, "sites": [["Mg", "1a", 0, 0, 0], ["Mg", "1c", 0, 0, 0.5], ["Mg", "1f", 0.5, 0.5, 0], ["Ag", "1h", 0.5, 0.5, 0.5], ["Ag", "2r", 0, 0.5, 0.247], ["Au", "2s", 0.5, 0, 0.2425]], "relaxed_in": "r²SCAN", "starting_structure": "a calculated one from the Alexandria database"}, "ground_state": {"method": "r²SCAN", "program": "dft", "energy_above_hull_meV_per_atom": 43, "magnetic_order": "none"}, "notes_on_the_results": {"notes": ["At Au, a coarser mesh of k-points changes the gradient by 12%.", "By Löwdin's projections in the DFT code, Au's d orbitals hold 9.83 electrons, and dxy + dx²−y² − (dxz + dyz)/2 − dz² is 0.00, with z along the axis of Vzz. These counts move charge from anions to cations, so they compare only between sites with like neighbours, and to about 0.03 electron. A positive imbalance makes Vzz more positive, but uneven p orbitals, which aren't counted, often outweigh it.", "The gradient at Au is less sure than the known error says. Those of linear gold(I) were 11 to 38% too small, and those of square-planar gold(III) up to 1.9 mm/s off, most of all where the measured one is near zero.", "At Mg1, Mg2, Mg3, Ag1 and Ag2, a coarser mesh of k-points may change the gradient by up to a quarter, or by 0.04 × 10²¹ V/m² where it is small.", "Where the asymmetry is near 1, Vzz's sign and axis say little."]}, "run_times": {"this_property": ["r²SCAN single point with electric field gradients (8 atoms, 2,704 k-points): 64 s on 4 vCPUs (Intel Xeon).", "r²SCAN single point with electric field gradients on a coarser k-mesh as a check (8 atoms, 1,344 k-points): 89 s on 4 vCPUs (Intel Xeon).", "r²SCAN single point (8 atoms, 640 k-points): 27 s on 4 vCPUs (AMD EPYC).", "Together these used 12 vCPU-minutes."]}}